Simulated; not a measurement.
{"series": "The residual resistivity of aluminides with Mo on sites of the other element, about 3 for each 100 of all the crystal's sites", "what_changes": "the host", "about": "These values are gathered from the members' own records, and the series may have further members that aren't given here. A pair of members is compared in the methods that have both. The methods disagree on it if two put it in opposite orders, each by more than any stated margin, and it's otherwise too close to tell if one is within that margin. Signs are counted likewise. A percentage is null where the mean size is within the margin. Agreement between methods doesn't show that they're right.", "quantities": [{"quantity": "the residual resistivity, in µΩ·cm", "methods_and_checks": ["The Kubo–Greenwood formula on plane-wave DFT in VASP, with our own extrapolation from an added scattering rate η to none, in three random supercells of about 200 sites, with their atoms at rest after relaxations by a learned potential and then PBEsol. The cells' scatter leaves a value unsure by several per cent or more, in all the methods alike, so close members' order is unsure. We didn't calculate whether a crystal would hold so much disorder. We compared about 680 of our results with about 3 defects for each 100 sites, in PBEsol, with the dilute limit by another method and program, which they needn't match exactly. In hosts with ample carriers, about 530 defects with no spin gave a median of 0.99 times that limit, with four fifths between 0.78 and 1.22 times, and all between 0.3 and 2.5. Another 70 weak scatterers, whose limit is under 5 µΩ·cm, gave 0.8 to 2.3 times, and 34 that were run with spin 0.2 to 1.9. In semimetals and other hosts with few carriers, 46 gave 0.1 to 3.3 times. That leaves out the cases that we call unresolved and ten whose guests lay in another place, and no larger amount was compared. The functionals share these errors, so their spread is no bound on them. This method narrowly passed its lab check on crystals. r²SCAN (or PBEsol, for three with moments) was off by a factor of 1.32 on average, where our limit for passing is 1.35, against the measured residual resistivities of 21 crystals with 2 to 26% of vacancies or solutes. It gave 0.6 to 1.3 times the measured value, but 3.5 times for one nitride whose perfect crystal is unstable. It put in the right order all ten pairs that differ only in amount, and whose measured values differ by over 20%. None had interstitials or exchanged atoms, and none was of NiAl, TiN, Ru, Mo, Rh or Ir."], "members": [{"member": "Al3Sc (L12), with 2.9 for each 100 of all its sites, which is 12% of its Sc sites", "r²SCAN": 39.9, "PBEsol": 38.4, "LDA": 37.9}, {"member": "NiAl (CsCl type), with 2.8 for each 100 of all its sites, which is 6% of its Ni sites", "r²SCAN": 34.2, "PBEsol": 35.4, "LDA": 35.7}], "agreement": {"margin": 2.0, "all methods": {"on_each_member's_sign": {"agree": 2, "disagree": 0}, "on_each_pair's_order": {"agree": 1, "disagree": 0}}, "PBEsol against r²SCAN": {"on_each_member's_sign": {"agree": 2, "disagree": 0}, "on_each_pair's_order": {"agree": 1, "disagree": 0}, "mean_difference": -0.15, "mean_absolute_difference_as_percent_of_the_mean_size": 3.6, "mean_absolute_difference_in_changes_between_members_as_percent_of_their_mean_size": 47.4}, "LDA against r²SCAN": {"on_each_member's_sign": {"agree": 2, "disagree": 0}, "on_each_pair's_order": {"agree": 1, "disagree": 0}, "mean_difference": -0.25, "mean_absolute_difference_as_percent_of_the_mean_size": 4.7, "mean_absolute_difference_in_changes_between_members_as_percent_of_their_mean_size": 61.4}}}]}